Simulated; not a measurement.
{"subject": "BAs with Mg on 6.25% of the B sites (2.3×10²¹ cm⁻³)", "series": ["Dopants on 6.25% of the B sites of BAs (2.3×10²¹ cm⁻³)", "Mg on B in BAs"], "host": {"name": "BAs", "space_group": "F-43m", "conventional_vectors_ang": {"a": [4.784, 0.0, 0.0], "b": [0.0, 4.784, 0.0], "c": [0.0, 0.0, 4.784]}, "about": "Its lattice was relaxed beforehand in our DFT code, with r²SCAN.", "conduction_edge_at": "0.80 of the way from Γ to X", "valence_edge_at": "Γ"}, "cell": {"about": "One neutral dopant in a periodic cell with the undoped lattice, so the dopants form an ordered array, all of them substitutional, with no pairs, clusters or compensating defects. It doesn't show whether so much can be dissolved, or how much of it would be active in a real sample. In particular, one neutral dopant can't form a negative DX centre by taking another's electron.", "formula": "B15As16Mg", "nearest_dopants_apart_ang": 8.3, "vectors_ang": [[-4.784, 4.784, 4.784], [4.784, -4.784, 4.784], [4.784, 4.784, -4.784]]}, "structure": {"method": "r²SCAN in VASP 6.6.1 (our patched build), on a k-mesh of 4×4×4, shifted off Γ, with our own optimiser. PBEsol first relaxed 6 starts with no symmetry in a cell of 64 atoms: the dopant on its site, with its neighbours moved out or in, with a bond broken in either of two ways, and shaken. r²SCAN then relaxed the lowest few there, each with the symmetry that it nearly had, and the best once more with no symmetry and a bond stretched. The lowest, and up to three others that might be lower at this concentration, were then relaxed in this cell. A form with less symmetry is taken only if it's lower by about 0.03 eV. In r²SCAN, a dopant whose valence differs from the replaced atom's began with a moment, and unless one is given lost it, or was lower without it. A hybrid's own relaxation, which wasn't run, might trap a carrier that this leaves free.", "site": "B site, beside 4 As", "point_group": "-43m", "keeps_the_site's_symmetry": true, "dopant's_move_ang": 0.0, "bonds_ang": ["As 2.352", "As 2.352", "As 2.352", "As 2.352"], "the_replaced_atom's_bonds_ang": ["As 2.072", "As 2.072", "As 2.072", "As 2.072"], "atoms_near_the_dopant_ang": ["Mg 0.000 0.000 0.000", "As 1.358 -1.358 -1.358", "As -1.358 1.358 -1.358", "As -1.358 -1.358 1.358", "As 1.358 1.358 1.358", "B -0.010 -2.436 2.436", "B -0.010 2.436 -2.436", "B -2.436 -0.010 2.436", "B 2.436 2.436 0.010", "B 2.436 0.010 2.436", "B -2.436 2.436 -0.010", "B 0.010 2.436 2.436", "B 0.010 -2.436 -2.436", "B 2.436 -0.010 -2.436", "B 2.436 -2.436 -0.010", "B -2.436 0.010 -2.436", "B -2.436 -2.436 0.010", "As -1.168 1.168 3.591", "As -1.168 -1.168 -3.591", "As -1.168 -3.591 -1.168", "As -1.168 3.591 1.168", "As 1.168 -3.591 1.168", "As -3.591 -1.168 -1.168", "As 1.168 1.168 -3.591", "As 3.591 1.168 -1.168", "As 3.591 -1.168 1.168", "As 1.168 -1.168 3.591", "As -3.591 1.168 1.168", "As 1.168 3.591 -1.168"]}, "lattice_strain": {"method": "r²SCAN in VASP 6.6.1 (our patched build): the doped cell's stress, less the undoped cell's and corrected for the plane waves' cutoff and the forces left on its atoms, over the host's stiffness. This is the strain that would free the cell, to first order, averaged over the dopant's orientations. It includes the free carriers' own effect. The bands below are at the undoped lattice, and the gap's further change is the undoped host's under this strain, in r²SCAN.", "known_error": "Against measured lattices, for 17 dopants in Si, Ge, diamond, GaAs, GaSb and two oxides, the median error in the strain over the dopants' density was 0.25 Å³, or 9%, with every sign right, which passed our check. In those oxides, Nb's in SrTiO₃ was 1% too large, and Sn's in In₂O₃ 37% too small. It has no layered host.", "mean_linear_strain_percent": 1.496, "linear_strain_over_the_dopants'_density_ang3": 6.55, "gap's_further_change_eV": 0.047}, "bands": {"method": "Each method is a self-consistent run in VASP 6.6.1 (our patched build) on the structure above, with a Gaussian smearing of 0.08 eV and no spin–orbit coupling. Our own script unfolds its orbitals by projecting them on the host's Bloch states. A doped cell's band edge is where most of the weight of the host's edge state has gone, so the dopant's own states may lie in the gap beyond it. Where the dopant splits degenerate states, an edge or valley is the mean of those that fold onto one k-point of the cell. Changes are from the same cell with no dopant, and an edge's own shift is against the mean potential at the cores of the host's atoms beyond the dopant's neighbours. A share on an atom is that of the weight within all the atoms' spheres. Carriers count as free where over half of their orbital (or 35%, if that gives a whole number of them) lies on the host's few states nearest the edge, or nearly all on its nearest dozen, and the edge itself holds some. Two filled orbitals that share one such state evenly count as one. The plane waves reach 330 eV, with the PAW files As_GW, B_GW and Mg_GW. The undoped host's Fermi surface for that many carriers comes from fine k-meshes of its primitive cell, in the same method, at 0 K, and gives the rigid bands' values. The unfolded band's shift and slope at 4 pairs of k-points then give the values with the dopant, and those with the same carriers in a uniform background in its place. Those points lie away from the array's Bragg planes, on HSE06's surface for the nearest of 0.5, 1, 2 or 3 carriers in the cell. An ordered array also slows an orbital just by mixing in the host's states that it folds nearby, as a random alloy wouldn't. So the slope is divided by that which the same mixture of up to 14 of the nearest would have in the rigid bands. The Fermi level and the edges keep the array's repulsion between those states, except among nearly level ones, whose mean is taken. The optical mass is ne²/ε₀ωp², with ωp unscreened, so a measured plasma edge lies lower by about √ε∞. It has no enhancement by phonons. None of these functionals has the carriers' dynamical screening, which narrows a real doped crystal's gap, and only the hybrid has part of their exchange. The array folds host states near the valence edge onto each other, and the dopant's self-consistent potential mixes them. The scattering potential is the root-mean-square matrix element between those that first become nearly level, about 0.52 eV from the edge and 0.93 Å⁻¹ apart, times the cell's volume. Where a second band is nearly level at the same wavevector, the mean includes the element with it too, which may be zero by symmetry. In the Born approximation the rate of scattering between them goes as its square. It isn't a mobility, and says nothing of scattering between other states. It's left out where the dopant mixes them strongly with further levels.", "known_error": "The masses missed our check against measured plasma energies: for 10 pairs of host and dopant, HSE06's median error was 32%, and the meta-GGAs' 19 to 34%. In HSE06, Mo in In₂O₃ got no mass, and counts as a miss. P in Ge was within 1%, Sn in In₂O₃ about 10% too light, C in GaAs 45% too heavy, and Nb in SrTiO₃ 65% too light. Two labs' masses for Al in ZnO themselves differ by a factor of 1.8. The rise of the absorption edge, or of the Fermi level over the valence edge, missed our check: for 10 donors in oxides and GaN, HSE06's was always above the measured one, by a median of 0.24 eV, or 82%, and the meta-GGAs' by 0.23 to 0.29 eV. It had the right order in 39 of the 41 pairs of one lab's samples that differ by over 0.05 eV. The gap's narrowing by carriers missed our check: for Si in β-Ga₂O₃ and Zn in GaAs, HSE06 gave only about 12% of that inferred from measurements, and the meta-GGAs about 5%. In our tests on F in ZnO and Al in Si, a cutoff of 620 eV with finer grids moved the meta-GGAs' change of gap, Fermi level and mass by at most 1%. For Al in 54 atoms of Si, a finer k-mesh moved HSE06's by 3%, 1% and under 1%. The array's shape matters. For 147 dopants in two shapes of cell, scaled to one concentration, r²SCAN's change of gap differed by a median of 0.012 eV (28% of it), and for one in ten by over 0.04 eV, or more than its own size. Between two shapes of cell, for 120 donors and acceptors in r²SCAN, the dopant's effect on the Fermi level differed by a median of 0.006 eV (2% of its depth), and for one in ten by over 0.04 eV (9%). Its effect on the mass differed by under 4% of the mass for nine in ten.", "HSE06, a screened hybrid": {"k_mesh": "3×3×3, through Γ", "spin": "It was run without spin.", "outcome": "Each dopant gives 1 free hole to the host's valence band, or 2.3×10²¹ cm⁻³.", "undoped_gap_eV": 1.82, "gap_change_eV": -0.348, "conduction_edge": {"shift_eV": 0.144, "weight_kept_percent": 91, "on_the_dopant_percent": 1.6}, "valence_edge": {"shift_eV": 0.492, "weight_kept_percent": 76, "on_the_dopant_percent": 2.7, "split_between": [{"shift_eV": -1.213, "weight_percent": 19}, {"shift_eV": 0.492, "weight_percent": 76}]}, "free_holes": {"with_the_dopant": {"fermi_level_below_the_valence_edge_eV": 0.486, "fermi_level_below_the_conduction_edge_eV": 1.958, "optical_mass_in_electron_masses": 0.418, "unscreened_plasma_energy_eV": 2.74}, "undoped_in_a_uniform_background": {"gap_change_eV": -0.035, "fermi_level_below_the_valence_edge_eV": 0.612, "optical_mass_in_electron_masses": 0.371, "unscreened_plasma_energy_eV": 2.91}, "undoped_with_rigid_bands": {"fermi_level_below_the_valence_edge_eV": 0.592, "optical_mass_in_electron_masses": 0.377, "unscreened_plasma_energy_eV": 2.89, "states_at_the_fermi_level_per_eV_cm3": 6.4e+21}}, "band_at_the_fermi_surface": {"slope_over_the_undoped_band's": 0.9, "at_each_pair_of_k_points": [0.92, 0.93, 0.88, 0.88], "with_only_the_seven_nearest_put_down_to_the_array": 0.86, "with_the_array's_own_slowing": 0.76, "weight_kept_percent": 55, "on_the_dopant_percent": 3.5, "mostly_in_its_shell": "p", "on_the_replaced_atom_when_undoped_percent": 2.8}, "scattering_potential_for_holes_eV_ang3": 160.0, "notes": ["The dopant's effect on the Fermi level's depth is uncertain. Against the uniform background it's -0.13 eV by the sampled k-points, but -0.03 eV by the two cells' own k-meshes, of a depth of 0.49 eV.", "The mass with the dopant is rough, and may change much with the cell, since the band keeps only 55% of its weight at the sampled k-points."]}, "r²SCAN, a meta-GGA": {"k_mesh": "6×6×6, shifted off Γ", "spin": "It was run without spin.", "outcome": "Each dopant gives 1 free hole to the host's valence band, or 2.3×10²¹ cm⁻³.", "undoped_gap_eV": 1.364, "gap_change_eV": -0.251, "conduction_edge": {"shift_eV": 0.147, "weight_kept_percent": 90, "on_the_dopant_percent": 1.5}, "valence_edge": {"shift_eV": 0.398, "weight_kept_percent": 77, "on_the_dopant_percent": 2.6, "split_between": [{"shift_eV": -1.206, "weight_percent": 18}, {"shift_eV": 0.398, "weight_percent": 77}]}, "free_holes": {"with_the_dopant": {"fermi_level_below_the_valence_edge_eV": 0.474, "fermi_level_below_the_conduction_edge_eV": 1.587, "optical_mass_in_electron_masses": 0.43, "unscreened_plasma_energy_eV": 2.7}, "undoped_in_a_uniform_background": {"gap_change_eV": 0.038, "fermi_level_below_the_valence_edge_eV": 0.593, "optical_mass_in_electron_masses": 0.378, "unscreened_plasma_energy_eV": 2.89}, "undoped_with_rigid_bands": {"fermi_level_below_the_valence_edge_eV": 0.596, "optical_mass_in_electron_masses": 0.376, "unscreened_plasma_energy_eV": 2.89, "states_at_the_fermi_level_per_eV_cm3": 6.4e+21}, "rigid_bands'_change_with_spin_orbit_coupling": {"fermi_level's_depth_eV": 0.065, "optical_mass_percent": 6}}, "band_at_the_fermi_surface": {"slope_over_the_undoped_band's": 0.87, "at_each_pair_of_k_points": [0.89, 0.9, 0.86, 0.86], "with_only_the_seven_nearest_put_down_to_the_array": 0.84, "with_the_array's_own_slowing": 0.74, "weight_kept_percent": 55, "on_the_dopant_percent": 3.4, "mostly_in_its_shell": "p", "on_the_replaced_atom_when_undoped_percent": 2.8}, "scattering_potential_for_holes_eV_ang3": 140.0, "notes": ["The dopant's effect on the Fermi level's depth is uncertain, as another method's note shows.", "The mass with the dopant is rough, and may change much with the cell, since the band keeps only 55% of its weight at the sampled k-points."]}, "TASK, a meta-GGA made for band gaps": {"k_mesh": "6×6×6, shifted off Γ", "spin": "It was run without spin.", "outcome": "Each dopant gives 1 free hole to the host's valence band, or 2.3×10²¹ cm⁻³.", "undoped_gap_eV": 1.574, "gap_change_eV": -0.23, "conduction_edge": {"shift_eV": 0.174, "weight_kept_percent": 90, "on_the_dopant_percent": 1.2}, "valence_edge": {"shift_eV": 0.404, "weight_kept_percent": 79, "on_the_dopant_percent": 2.1, "split_between": [{"shift_eV": -1.362, "weight_percent": 16}, {"shift_eV": 0.404, "weight_percent": 79}]}, "free_holes": {"with_the_dopant": {"fermi_level_below_the_valence_edge_eV": 0.535, "fermi_level_below_the_conduction_edge_eV": 1.879, "optical_mass_in_electron_masses": 0.391, "unscreened_plasma_energy_eV": 2.84}, "undoped_in_a_uniform_background": {"gap_change_eV": 0.039, "fermi_level_below_the_valence_edge_eV": 0.667, "optical_mass_in_electron_masses": 0.34, "unscreened_plasma_energy_eV": 3.04}, "undoped_with_rigid_bands": {"fermi_level_below_the_valence_edge_eV": 0.669, "optical_mass_in_electron_masses": 0.339, "unscreened_plasma_energy_eV": 3.05, "states_at_the_fermi_level_per_eV_cm3": 5.8e+21}}, "band_at_the_fermi_surface": {"slope_over_the_undoped_band's": 0.87, "at_each_pair_of_k_points": [0.88, 0.89, 0.85, 0.85], "with_only_the_seven_nearest_put_down_to_the_array": 0.83, "with_the_array's_own_slowing": 0.75, "weight_kept_percent": 58, "on_the_dopant_percent": 3.0, "mostly_in_its_shell": "p", "on_the_replaced_atom_when_undoped_percent": 2.6}, "scattering_potential_for_holes_eV_ang3": 150.0, "notes": ["The dopant's effect on the Fermi level's depth is uncertain, as another method's note shows.", "The mass with the dopant is rough, and may change much with the cell, since the band keeps only 58% of its weight at the sampled k-points."]}, "LAK, a meta-GGA made for gaps and bonding": {"k_mesh": "6×6×6, shifted off Γ", "spin": "It was run without spin.", "outcome": "Each dopant gives 1 free hole to the host's valence band, or 2.3×10²¹ cm⁻³.", "undoped_gap_eV": 1.714, "gap_change_eV": -0.283, "conduction_edge": {"shift_eV": 0.15, "weight_kept_percent": 91, "on_the_dopant_percent": 1.5}, "valence_edge": {"shift_eV": 0.434, "weight_kept_percent": 76, "on_the_dopant_percent": 2.8, "split_between": [{"shift_eV": -1.185, "weight_percent": 19}, {"shift_eV": 0.434, "weight_percent": 76}]}, "free_holes": {"with_the_dopant": {"fermi_level_below_the_valence_edge_eV": 0.458, "fermi_level_below_the_conduction_edge_eV": 1.889, "optical_mass_in_electron_masses": 0.443, "unscreened_plasma_energy_eV": 2.67}, "undoped_in_a_uniform_background": {"gap_change_eV": 0.036, "fermi_level_below_the_valence_edge_eV": 0.587, "optical_mass_in_electron_masses": 0.386, "unscreened_plasma_energy_eV": 2.85}, "undoped_with_rigid_bands": {"fermi_level_below_the_valence_edge_eV": 0.59, "optical_mass_in_electron_masses": 0.384, "unscreened_plasma_energy_eV": 2.86, "states_at_the_fermi_level_per_eV_cm3": 6.5e+21}}, "band_at_the_fermi_surface": {"slope_over_the_undoped_band's": 0.87, "at_each_pair_of_k_points": [0.88, 0.9, 0.85, 0.85], "with_only_the_seven_nearest_put_down_to_the_array": 0.83, "with_the_array's_own_slowing": 0.73, "weight_kept_percent": 54, "on_the_dopant_percent": 3.7, "mostly_in_its_shell": "p", "on_the_replaced_atom_when_undoped_percent": 2.8}, "scattering_potential_for_holes_eV_ang3": 150.0, "notes": ["The dopant's effect on the Fermi level's depth is uncertain, as another method's note shows.", "The mass with the dopant is rough, and may change much with the cell, since the band keeps only 54% of its weight at the sampled k-points."]}, "agreement": "The methods agree on the number of free carriers. At the undoped lattice the gap narrows in HSE06, r²SCAN, TASK and LAK. Against the rigid bands', the optical mass rises in HSE06, r²SCAN, TASK and LAK."}, "run_times": ["PBEsol relaxation of a doped cell in VASP, 6 runs (64 atoms): 163 to 440 s each on 8 vCPUs (AMD EPYC, Intel Xeon).", "r²SCAN relaxation of a doped cell in VASP (64 atoms): 168 s on 16 vCPUs (AMD EPYC).", "r²SCAN relaxation of a doped cell in VASP (64 atoms): 902 s on 32 vCPUs (AMD EPYC).", "r²SCAN relaxation of a doped cell in VASP (32 atoms): 242 s on 8 vCPUs (AMD EPYC).", "r²SCAN bands of the doped cell in VASP (32 atoms): 292 s on 8 vCPUs (AMD EPYC).", "r²SCAN stress of the doped cell in VASP (32 atoms): 159 s on 8 vCPUs (AMD EPYC).", "r²SCAN stress of the undoped cell in VASP (32 atoms): 250 s on 8 vCPUs (AMD EPYC).", "r²SCAN bands of the undoped cell in VASP (32 atoms): 240 s on 8 vCPUs (AMD EPYC).", "r²SCAN bands of the undoped cell with carriers in a uniform background in VASP (32 atoms): 227 s on 8 vCPUs (AMD EPYC).", "TASK bands of the doped cell in VASP (32 atoms): 241 s on 8 vCPUs (AMD EPYC).", "TASK bands of the undoped cell in VASP (32 atoms): 150 s on 8 vCPUs (AMD EPYC).", "TASK bands of the undoped cell with carriers in a uniform background in VASP (32 atoms): 160 s on 8 vCPUs (AMD EPYC).", "LAK bands of the doped cell in VASP (32 atoms): 284 s on 8 vCPUs (AMD EPYC).", "LAK bands of the undoped cell in VASP (32 atoms): 317 s on 8 vCPUs (AMD EPYC).", "LAK bands of the undoped cell with carriers in a uniform background in VASP (32 atoms): 230 s on 8 vCPUs (AMD EPYC).", "HSE06 bands of the doped cell in VASP (32 atoms): 620 s on 32 vCPUs (Intel Xeon).", "HSE06 bands of the undoped cell in VASP (32 atoms): 444 s on 32 vCPUs (AMD EPYC).", "HSE06 bands of the undoped cell with carriers in a uniform background in VASP (32 atoms): 646 s on 32 vCPUs (Intel Xeon)."]}